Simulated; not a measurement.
{"formula": "La2Pd3AuSb4", "space_group": "P-4m2", "property": "plasma frequency and Fermi velocity", "method": {"name": "r²SCAN", "program": "The DFT code and BoltzTraP2 26.3.1", "known_error": "In our tests on 28 metals, its plasma frequencies missed the measured ones by 13% in the median and were mostly too high, most of all in the magnets Fe and FeSn, at 1.7 and 2.6 times the measured."}, "notes": ["BoltzTraP2 interpolated the bands from 3915 irreducible k-points. The sums over the Fermi surface are at 300 K, without spin–orbit coupling. The plasma frequency is Drude's, unscreened. All electrons are taken to have one mean free path λ, which isn't calculated. Correlations that make electrons heavier are left out."], "structure": {"cell": {"a": 4.714, "c": 10.535}, "sites": [["La", "2g", 0, 0.5, 0.2439], ["Pd", "1a", 0, 0, 0], ["Pd", "2g", 0, 0.5, 0.6204], ["Au", "1b", 0.5, 0.5, 0], ["Sb", "1c", 0.5, 0.5, 0.5], ["Sb", "1d", 0, 0, 0.5], ["Sb", "2g", 0, 0.5, 0.8672]], "relaxed_in": "r²SCAN", "starting_structure": "a calculated one from the Alexandria database"}, "values": {"plasma_frequency_eV": 3.37, "rms_fermi_velocity_1e5_m_per_s": 5.5, "resistivity_times_mean_free_path_1e-16_ohm_m2": 25.8, "lowest_plasma_frequency_eV": 2.95, "highest_plasma_frequency_eV": 3.56, "resistivity_times_mean_free_path_along_best_axis_1e-16_ohm_m2": 23.1, "resistivity_times_mean_free_path_along_worst_axis_1e-16_ohm_m2": 33.6}, "ground_state": {"method": "r²SCAN", "program": "dft", "energy_above_hull_meV_per_atom": 36, "magnetic_order": "none"}, "notes_on_the_results": {"notes": ["The plasma frequency is 3.56 eV in the ab plane and 2.95 along c, with a root mean square of 3.37. On their own k-mesh, these sums have 0.34 states per eV and atom at the Fermi level.", "The resistivity times λ is 23.1 × 10⁻¹⁶ Ω m² in the ab plane and 33.6 along c, with a harmonic mean of 25.8."]}, "run_times": {"this_property": ["r²SCAN single point with band energies (10 atoms, 196 k-points, bands at 40 k-points): 30 s on 4 vCPUs (Intel Xeon).", "r²SCAN single point with band energies, 14 runs (10 atoms, 196 k-points): from 17 s (bands at 105 k-points) to 69 s (bands at 979 k-points) on 16 vCPUs (AMD EPYC), summing to 10 min.", "BoltzTraP2, band interpolation and Boltzmann transport, 5 runs (10 atoms, 6 bands): from 3 s (40 irreducible k-points) to 15 s (1,470 irreducible k-points) on 4 vCPUs (AMD EPYC), summing to 33 s.", "BoltzTraP2, band interpolation and Boltzmann transport (10 atoms, 6 bands, 3,915 irreducible k-points): 1.7 min on 32 vCPUs (AMD EPYC).", "Together these used 3.7 vCPU-hours."]}}